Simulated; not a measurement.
{"formula": "V3FeRh2", "space_group": "Cmmm", "property": "altermagnetism and spin splitting", "method": {"name": "r²SCAN", "program": "dft", "known_error": "Its classing of a given order agreed with a second analysis for all 137 antiferromagnets in our tests, so it is as sure as the calculated order and structure."}, "notes": ["In the calculated order, spins are opposed in all of the Fe–V2 pairs at 2.57 Å and in all of the Fe–V1 pairs at 2.60 Å. An element's sites are numbered as they come in the structure. The real crystal's pattern can be another.", "The remaining notes are on the crystal's structure and ground state.", "r²SCAN puts the magnetic metals Cr, Fe and Co too low in energy beside many of their compounds, so one that has been made can seem unstable, most of all where that element is among its competing phases.", "r²SCAN can give a metal moments that are too large, or that the real one lacks, and can choose the wrong order."], "structure": {"cell": {"a": 3.932, "b": 11.825, "c": 6.902}, "sites": [["V", "4k", 0, 0, 0.2487], ["V", "8n", 0, 0.3303, 0.2409], ["Fe", "4i", 0, 0.1649, 0], ["Rh", "2b", 0.5, 0, 0], ["Rh", "2c", 0.5, 0, 0.5], ["Rh", "4j", 0, 0.167, 0.5]], "relaxed_in": "r²SCAN", "starting_structure": "a calculated one from the Alexandria database"}, "values": {"is_altermagnet": false, "largest_spin_moment_within_a_sphere_μB": 2.17}, "ground_state": {"method": "r²SCAN", "program": "dft", "energy_above_hull_meV_per_atom": 136, "magnetic_order": "antiferromagnetic"}, "notes_on_the_results": {"notes": ["It isn't an altermagnet, since a translation takes one spin's atoms to the other's, which makes the two spins' bands the same at every k-point. None of the orders that were searched is one."]}}